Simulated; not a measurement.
{"formula": "Ag4TeS", "space_group": "Imma", "property": "optical response and colour of a metal", "method": {"name": "r²SCAN", "program": "dft", "known_error": "In our tests on 21 metals, its reflectance near 633 nm missed the measured one by 4 percentage points in the median, but by 19 to 28 in copper, TiN and AuAl₂, and in an earlier test by 38 in VN."}, "notes": ["The spectrum is that of independent particles, without local fields or spin–orbit coupling. The free electrons' damping isn't calculated, but taken as 0.1 eV. The transitions between bands are smeared by 0.1 eV, and their lifetimes, which would smooth peaks and dips, are left out.", "A reflectance is a flat surface's at normal incidence, and the colour is that of its mirror reflection in daylight. They and ε are means over polarisations. The film is free-standing and has that mean ε, and the sunlight is AM1.5G. The sphere is far smaller than the wavelength, and a value for a range is a mean over photon energy. The dip is the lowest clear local minimum from 390 to 750 nm, and its place is only rough.", "r²SCAN puts the filled d bands of Ag too high, so any transitions from them begin too low, in a true metal by some tenths of an eV.", "The remaining notes are on the crystal's structure and ground state.", "r²SCAN puts Cu's and Ag's filled d levels too high, so such a compound's gap is typically 0.6 to 1.1 eV too narrow, and can close."], "caution": "Some of these results are doubtful; see the notes after them.", "structure": {"cell": {"a": 6.335, "b": 6.827, "c": 12.325}, "sites": [["Ag", "8f", 0.2357, 0, 0], ["Ag", "8g", 0.25, 0.0371, 0.25], ["Te", "4e", 0, 0.25, 0.6309], ["S", "4e", 0, 0.25, 0.1199]], "relaxed_in": "r²SCAN", "starting_structure": "a calculated one from the Alexandria database"}, "values": {"unscreened_plasma_energy_of_free_electrons_eV": null, "polarisation_of_plasmon_and_onset": "none, as they are those of the mean ε", "lowest_plasmon_eV": null, "interband_onset_eV": null, "reflectance_percent": {"450 nm": 27, "550 nm": 27, "633 nm": 32, "650 nm": 33}, "permittivity_at_633_nm": {"ε1": 5.8, "ε2": 8.2}, "dip_in_reflectance": {"wavelength_nm": 510, "reflectance_percent": 26}, "interband_ε2": {"0.5 eV": 5.7, "0.75 eV": 5.4, "1 eV": 6.1, "1.25 eV": 9.8, "1.5 eV": 12, "2 eV": 8.0, "3 eV": 5.5, "5 eV": 8.4}, "colour_CIELAB": {"L*": 60, "a*": 5, "b*": 2, "C*": 6}, "sunlight_absorbed_by_an_opaque_piece_percent": 66, "daylight_through_a_10_nm_film_percent": 53, "width_of_hyperbolic_range_eV": 0.0, "absorption_of_a_small_sphere_in_water_um2_per_um3": {"400 to 700 nm": 11, "700 to 1350 nm": 4.8}, "mean_interband_ε2_from_800_to_2500_nm": 7.6}, "ground_state": {"method": "r²SCAN", "program": "dft", "energy_above_hull_meV_per_atom": 53, "magnetic_order": "none"}, "notes_on_the_results": {"notes": ["In this method it is a semimetal, whose few free carriers depend on how the Fermi level is smeared. Their plasma energy comes out about 0.3 eV (0.3 along a, 0.2 along b and 0.3 along c), which is too rough to count as a value, and the plasmon gets none either.", "Up to 8 eV, the mean ε₂ of the transitions between bands has local peaks of 12 at 1.5 eV and 9.8 at 4.0 eV. It is already over 1 at 0.3 eV, the lowest energy that is looked at, so no onset is given.", "At 633 nm, by axis, ε is 6.0 + 7.1i along a, 6.0 + 12i along b and 5.4 + 6.0i along c. Depending on the polarisation, it reflects 30% along a, 39% along b and 27% along c, a contrast of 12 points.", "The absorption of a small sphere of it in water has no strong, clear peak between 0.5 and 5 eV, but rises to 39 μm² per μm³ by 5 eV. The sphere's plasmon needs ε₁ near −3.5 and a small ε₂.", "From 5.88 eV to 5.99 eV, ε₁ is negative for one polarisation and positive for another. But to count as hyperbolic it has to be larger in size than ε₂ in both, and no such range is 0.05 eV wide. Within that stretch it comes nearest at 5.96 eV, where ε is −0.21 + 8.1i along a, 0.26 + 7.6i along b and −0.03 + 9.1i along c."]}, "run_times": {"this_property": ["r²SCAN single point with independent-particle optics (12 atoms, 240 k-points, 120-point k-mesh for the optics, 174 bands, k·p interpolation between the k-points): 1.9 min on 4 vCPUs (AMD EPYC)."]}}